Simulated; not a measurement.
{"formula": "C7NBrF4", "space_group": "Pna2_1", "property": "effective masses", "method": {"name": "r²SCAN+rVV10 without spin–orbit coupling or phonons, as the bare bands' conductivity masses, averaged over each edge's carriers at 300 K", "program": "The DFT code and BoltzTraP2 26.3.1"}, "notes": ["A carrier's mass is the harmonic mean over directions.", "The distance to the next band is the least at one k-point, among the states within 0.1 eV of the edge.", "A density-of-states mass gives the effective density of states at 300 K, and can lie under the conductivity mass where a band isn't parabolic.", "The remaining notes are on the crystal's structure and ground state.", "In a crystal of molecules, the gap in r²SCAN+rVV10 was typically 35 to 45% narrower than by G₀W₀ in our tests."], "structure": {"cell": {"a": 14.193, "b": 8.222, "c": 6.024}, "sites": [["C", "4a", 0.0795, 0.23, 0], ["C", "4a", 0.0908, 0.3673, 0.1299], ["C", "4a", 0.113, 0.0801, 0.0721], ["C", "4a", 0.1336, 0.3574, 0.3385], ["C", "4a", 0.1417, 0.4968, 0.4743], ["C", "4a", 0.1562, 0.0693, 0.2788], ["C", "4a", 0.1665, 0.206, 0.4098], ["N", "4a", 0.1461, 0.6102, 0.5872], ["Br", "4a", 0.1062, 0.8974, 0.8896], ["F", "4a", 0.0366, 0.2438, 0.8047], ["F", "4a", 0.0612, 0.5101, 0.0552], ["F", "4a", 0.1904, 0.9288, 0.3508], ["F", "4a", 0.2101, 0.193, 0.6038]], "relaxed_in": "r²SCAN+rVV10", "starting_structure": "a measured one from the Crystallography Open Database"}, "values": {"electron_mass_mₑ": 4.9, "electron_masses_by_direction_mₑ": {"along b": 2.8, "along c": 4.7, "along a": 24}, "electron_density_of_states_mass_mₑ": 4.9, "effective_density_of_conduction_states_at_300_K_per_cm3": 2.8e+20, "conduction_bottom_at": "Γ", "distance_to_the_next_conduction_band_eV": 0.0, "hole_mass_mₑ": 5.2, "hole_masses_by_direction_mₑ": {"along c": 4.0, "along b": 4.1, "along a": 12}, "hole_density_of_states_mass_mₑ": 4.4, "effective_density_of_valence_states_at_300_K_per_cm3": 2.3e+20, "valence_top_at": "Γ", "distance_to_the_next_valence_band_eV": 0.0}, "ground_state": {"method": "r²SCAN+rVV10", "program": "dft", "energy_above_hull_meV_per_atom": 343, "magnetic_order": "none"}, "notes_on_the_results": {"notes": ["The remaining notes are on the crystal's structure and ground state.", "Its volume ends 6% smaller than in the measured structure from which it began. The calculation leaves out thermal and zero-point expansion."], "on_the_method": {"known_error": "We have no test on crystals of molecules or on bands as narrow as its electrons' and holes', whose masses depend strongly on the functional, and whose real carriers often hop as small polarons."}}, "run_times": {"this_property": ["r²SCAN+rVV10 single point with band energies, 6 runs (52 atoms, 18 k-points): from 6 s (bands at 1 k-point) to 4.1 min (bands at 320 k-points) on 16 vCPUs, summing to 11 min.", "BoltzTraP2, band interpolation and Boltzmann transport (52 atoms, 12 bands, 305 irreducible k-points): 4 s on 4 vCPUs (Intel Xeon).", "Together these used 2.9 vCPU-hours."]}}